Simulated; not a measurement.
{"formula": "Na10O3Br4", "space_group": "I4/mmm", "property": "band gap", "method": {"name": "HSE06, without phonons or spin–orbit coupling, but for the values that name the coupling", "program": "dft", "known_error": "In our tests on 150 semiconductors to which it gave 1 to 4 eV, HSE06 missed the measured gap by 0.3 eV on average, and was up to about 1 eV too narrow in ionic ones."}, "structure": {"cell": {"a": 4.517, "c": 32.961}, "sites": [["Na", "4c", 0, 0.5, 0], ["Na", "4e", 0, 0, 0.069], ["Na", "4e", 0, 0, 0.2062], ["Na", "8g", 0, 0.5, 0.1378], ["O", "2a", 0, 0, 0], ["O", "4e", 0, 0, 0.138], ["Br", "4e", 0, 0, 0.2949], ["Br", "4e", 0, 0, 0.4312]], "relaxed_in": "r²SCAN", "starting_structure": "a calculated one from the Alexandria database"}, "values": {"band_gap_eV": 3.39, "gap_type": "direct", "valence_top_at": "Γ", "conduction_bottom_at": "Γ", "least_direct_gap_eV": 3.39, "band_gap_with_spin_orbit_eV": 3.38}, "ground_state": {"method": "r²SCAN", "program": "dft", "energy_above_hull_meV_per_atom": 1, "band_gap_eV": 2.62, "magnetic_order": "none"}, "notes_on_the_results": {"notes": ["The gap with spin–orbit coupling is HSE06's, less the 0.01 eV that the coupling takes from the gap in r²SCAN on this structure."]}, "run_times": {"this_property": ["HSE06 single point with band energies (17 atoms, 25 k-points, bands at 4 k-points): 12 s on 16 vCPUs (AMD EPYC).", "r²SCAN+SOC single point with band energies (17 atoms, 25 k-points, with a search for the band edges over many further k-points): 8 s on 16 vCPUs (AMD EPYC).", "Together these used 5.3 vCPU-minutes.", "Of these, the runs added for a study of the band edges with spin–orbit coupling (methods run: r²SCAN+SOC) used 2.1 vCPU-minutes.", "A calculation may also rest on runs that weren't added for it."]}}